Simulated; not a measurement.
{"material": "AlN with Y on 33.3% of the cation sites, as a (0001) film at +1% biaxial strain", "series": ["AlN with 16 X on cation sites, in a cell of 48 formula units, as a film at +1% strain: the element X changes", "AlN with n Y on cation sites, in a cell of 48 formula units, as a film at +1% strain: the number n changes", "AlN with 16 Y on cation sites, in a cell of 48 formula units, as a film: the strain changes"], "method": "Plane-wave PAW DFT in our DFT code, with static nuclei, in a neutral periodic cell of 48 formula units, Al32Y16N48. Structures were searched with the learned potential PET-MAD, which also proposed the steps, and relaxed on r²SCAN+rVV10's forces at the k-point (¼, ¼, ¼). Values in r²SCAN, PBEsol and LDA are each relaxed again in that functional, on its own lattice, and HSE06's are single points on the r²SCAN+rVV10 structures. Energies, gaps and charges are taken on four k-points that include Γ, after a search for lower electronic states, which also tries spin in the main method, and in the others if the gap is narrow. A gap is between the last filled and the first empty level there, a defect's included. The smooth cutoff is centred at 570 eV, or 510 eV in HSE06. The film is a bulk cell with no surfaces, whose plane is held at this strain from the same composition's stress-free wurtzite phase (positive is tensile). Its height is free. The cations are in one fixed quasi-random arrangement. Coordinations are Hoppe's effective ones, with their weighted bond lengths. The dopants' and vacancies' sites aren't searched again in the reversed state, so it can differ in energy. Uniform reversal is a climbing elastic band on which the columns of atoms along c are held in step. The atoms are otherwise free. A barrier is its top over the starting state. That top wasn't tested for a second unstable direction, so a lower way may lie beside it. The polarisation is half the charge that a reversal moves along c, by Berry phases. Those phases, and the images' and the reversed state's energies, are at (¼, ¼, ¼). The steepest slope is the field along c at which the band's own path would run downhill throughout. Nothing is relaxed in a field, so it only estimates the intrinsic coercive field. Real films switch by nuclei and moving walls, at lower fields. The free path holds no atoms, and its barrier depends on the cell's size. It was searched with PET-MAD, on which its way between the saddles rests. The other methods have only the saddle that is highest in the main one.", "known_errors": ["The checks against measurements give mean differences, for r²SCAN+rVV10 unless another method is named. Our marks were set beforehand. A value's is in brackets, and changes between compositions or stresses have to be within 50% of their size, with 80% going the right way.", "The polarisation, against the remanent one of AlScN, AlBN, AlYN, AlGdN, GaScN and ZnMgO films: 7% off on 15 values (mark 10%); the changes are 37% off; 6 of 6 go the right way. This met our marks.", "The steepest slope of a uniform reversal's energy against its polarisation, in stress-free cells, against alloy films' coercive fields: 4.0 times as large on 9 values (mark 50%). This missed our marks. In clamped AlScN it's 6 times. Films switch by nuclei and moving walls.", "That slope's relative changes, against those of coercive fields: the changes are 39% off; 12 of 14 go the right way. This met our marks.", "Barriers have no measured values. Other dopants weren't checked, nor the effects of vacancies.", "VASP's r²SCAN+rVV10 differs by 1% on 6 barriers (of 228 meV per formula unit on average).", "In undoped crystals, on 24 barriers (of 409 meV per formula unit on average), the differences from the RPA are 3% for r²SCAN+rVV10, 4% for r²SCAN, 8% for PBEsol, 4% for LDA and 2% for HSE06.", "The free path is searched twice, the second time harder, and the lower sound one is kept. ", "Our DFT code warns that the Berry phases' mesh is coarse, but 2×2×4 k-points changed 7 polarisations by 0.2% at most.", "Another quasi-random arrangement of the dopants changed 12 uniform barriers by 4% on average, and 19 meV per formula unit at most."], "starting_state": {"r²SCAN+rVV10": {"a_A": 3.379, "c_A": 5.114, "c_over_a": 1.513, "mean_u": 0.3981, "least_and_most_buckling_of_a_column_A": [0.2, 0.7], "volume_per_cation_site_A3": 25.28, "by_element": {"Al": {"coordination": 3.9, "bond_A": 1.929, "bader_charge_e": 2.48}, "Y": {"coordination": 4.1, "bond_A": 2.239, "bader_charge_e": 1.96}, "N": {"coordination": 3.4, "bond_A": 1.976, "bader_charge_e": -2.31}}, "mean_stress_in_the_plane_GPa": 2.5}, "gap_eV": {"r²SCAN+rVV10": 3.07, "HSE06": 3.84}}, "uniform_reversal": {"by the layered hexagonal structure": {"motion": "Each buckled layer flattens, and buckles the other way.", "barrier_meV_per_formula_unit": {"r²SCAN+rVV10": 282.2, "r²SCAN": 284.7, "PBEsol": 243.7, "LDA": 250.6, "HSE06": 274.5}, "polarisation_uC_per_cm2": {"r²SCAN+rVV10": 99.9, "r²SCAN": 100.1, "PBEsol": 98.1, "LDA": 99.2}, "steepest_slope_as_a_field_there_and_back_MV_per_cm": {"r²SCAN+rVV10": [26.6, 26.9], "r²SCAN": [26.9, 27.3], "PBEsol": [23.1, 23.3], "LDA": [24.0, 24.2]}, "reversed_state's_energy_meV_per_formula_unit": {"r²SCAN+rVV10": 0.8, "r²SCAN": 0.9, "PBEsol": 1.0, "LDA": 0.9}, "r²SCAN+rVV10": {"anions'_mean_travel_against_the_cations_A": 1.043, "effective_charge_of_an_anion_over_that_travel_e": -3.02, "images": {"charge_switched_uC_per_cm2": [0.0, 5.2, 15.2, 31.5, 52.2, 75.5, 100.7, 125.3, 148.2, 168.4, 184.6, 194.6, 199.7], "energy_meV_per_formula_unit": [0.0, 9.9, 45.2, 111.3, 192.4, 257.1, 281.9, 258.1, 194.9, 115.6, 48.5, 11.3, 0.8], "largest_force_left_eV_per_A": 0.03}}, "top": {"r²SCAN+rVV10": {"a_A": 3.379, "c_A": 4.817, "c_over_a": 1.425, "mean_u": 0.5011, "least_and_most_buckling_of_a_column_A": [-0.03, 0.04], "volume_per_cation_site_A3": 23.82, "by_element": {"Al": {"coordination": 3.5, "bond_A": 1.88, "bader_charge_e": 2.49}, "Y": {"coordination": 4.3, "bond_A": 2.205, "bader_charge_e": 1.95}, "N": {"coordination": 3.1, "bond_A": 1.926, "bader_charge_e": -2.31}}, "mean_stress_in_the_plane_GPa": -13.9}, "gap_eV": {"r²SCAN+rVV10": 1.95, "HSE06": 2.61}}}}, "lowest_free_path_found": {"search": "PET-MAD relaxed 10 paths, towards 1 reversed state. The one that was kept, by its r²SCAN+rVV10 top, began as the route by the layered hexagonal structure, taken by single columns. It has 14 high summits in PET-MAD, of which r²SCAN+rVV10 refined 1.", "barrier_meV_per_formula_unit": {"r²SCAN+rVV10": 29.7, "r²SCAN": 25.2, "PBEsol": 32.4, "LDA": 35.0, "HSE06": 24.3}, "PET-MAD": {"deepest_well_on_the_way_under_both_polar_states_meV_per_formula_unit": 10}, "r²SCAN+rVV10": {"barrier_eV_per_cell": 1.43, "barrier_over_the_lowest_uniform_one": 0.11, "columns_at_the_top": {"under a fifth of the way": 7, "on their way": 2, "over four fifths of the way": 15}}, "top": {"r²SCAN+rVV10": {"a_A": 3.379, "c_A": 5.228, "c_over_a": 1.547, "mean_u": 0.5369, "least_and_most_buckling_of_a_column_A": [-0.76, 0.71], "volume_per_cation_site_A3": 25.85, "by_element": {"Al": {"coordination": 3.9, "bond_A": 1.923, "bader_charge_e": 2.48}, "Y": {"coordination": 4.1, "bond_A": 2.253, "bader_charge_e": 1.98}, "N": {"coordination": 3.3, "bond_A": 1.967, "bader_charge_e": -2.31}}, "mean_stress_in_the_plane_GPa": 3.3}, "gap_eV": {"r²SCAN+rVV10": 2.99, "HSE06": 3.72}}}, "changes": {"from": "AlN with Y on 33.3% of the cation sites, as a (0001) film at 0% biaxial strain", "the barrier to uniform reversal by the layered hexagonal structure, in meV per formula unit": {"r²SCAN+rVV10": -51.1, "r²SCAN": -48.7, "PBEsol": -52.1, "LDA": -54.6, "HSE06": -49.9, "methods_agree_on_the_sign": "yes"}, "the barrier on the lowest free path found, in meV per formula unit": {"r²SCAN+rVV10": 2.0, "r²SCAN": 1.4, "PBEsol": 3.0, "LDA": 3.3, "HSE06": 1.5, "methods_agree_on_the_sign": "too close to tell"}, "the polarisation that reverses by the layered hexagonal structure, in μC/cm²": {"r²SCAN+rVV10": -5.8, "r²SCAN": -5.7, "PBEsol": -6.2, "LDA": -6.5, "methods_agree_on_the_sign": "yes"}}, "r²SCAN+rVV10_structure_at_the_top_by_the_layered_hexagonal_structure": {"cell_A": [[10.138, 0.0, 0.0], [0.0, 11.706, 0.0], [0.0, 0.0, 9.634]], "fractional_positions": {"Al": "0.0017 0.0317 0.9869; 0.1595 0.2525 0.9707; 0.9948 0.1613 0.2632; 0.9936 0.0059 0.4643; 0.1556 0.2498 0.4777; 0.9888 0.1691 0.6878; 0.1490 0.4127 0.7068; 0.9944 0.6846 0.2207; 0.1548 0.9323 0.2330; 0.9859 0.5014 0.4807; 0.9858 0.6704 0.7146; 0.1553 0.9266 0.7184; 0.3307 0.1664 0.2322; 0.5040 0.4013 0.2439; 0.5069 0.2444 0.4775; 0.3369 0.4919 0.9713; 0.5060 0.7288 0.9451; 0.5111 0.9222 0.2303; 0.5141 0.7464 0.4989; 0.5143 0.9052 0.7187; 0.8382 0.2509 0.9698; 0.6693 0.1561 0.2588; 0.6752 0.9927 0.4896; 0.8281 0.2474 0.4785; 0.6769 0.1598 0.7011; 0.8371 0.4121 0.7039; 0.6633 0.4957 0.9717; 0.8367 0.9268 0.2437; 0.6764 0.4983 0.4787; 0.8283 0.7535 0.4861; 0.6815 0.6651 0.7103; 0.8454 0.9242 0.7036", "Y": "0.1570 0.4078 0.2265; 0.9952 0.4951 0.9564; 0.1603 0.7677 0.9722; 0.1510 0.7563 0.4696; 0.3427 0.9952 0.9806; 0.5089 0.2515 0.9911; 0.3467 0.0006 0.4737; 0.3219 0.1699 0.7257; 0.5157 0.4142 0.7219; 0.3390 0.6673 0.2191; 0.3351 0.4853 0.4747; 0.3247 0.6674 0.7231; 0.6754 0.0008 0.9657; 0.8301 0.4074 0.2320; 0.8223 0.7650 0.9607; 0.6713 0.6685 0.2325", "N": "0.9904 0.0074 0.2450; 0.1617 0.2223 0.2493; 0.9925 0.1663 0.4771; 0.1346 0.4102 0.4677; 0.0028 0.0110 0.7075; 0.1344 0.2587 0.7020; 0.9991 0.1874 0.9755; 0.1845 0.4066 0.9724; 0.9924 0.5318 0.2242; 0.1489 0.7674 0.2227; 0.9717 0.6570 0.5011; 0.1520 0.9374 0.4461; 0.9949 0.4988 0.7168; 0.1378 0.7700 0.7180; 0.9931 0.6711 0.9383; 0.1471 0.9477 0.0067; 0.3500 0.0043 0.2296; 0.5029 0.2391 0.2400; 0.3327 0.1918 0.4815; 0.5288 0.4005 0.4831; 0.3319 0.9750 0.7237; 0.5220 0.2309 0.7267; 0.3128 0.1767 0.9764; 0.5017 0.4321 0.9735; 0.3498 0.4787 0.2327; 0.5033 0.7729 0.2291; 0.3500 0.6751 0.4771; 0.5292 0.9028 0.5053; 0.3114 0.4810 0.7151; 0.5229 0.7415 0.7164; 0.3436 0.6521 0.9687; 0.5105 0.8816 0.9456; 0.6697 0.9974 0.2409; 0.8307 0.2252 0.2569; 0.6637 0.1553 0.4755; 0.8340 0.4121 0.4748; 0.6793 0.9999 0.7154; 0.8289 0.2496 0.6920; 0.6931 0.1743 0.9847; 0.8080 0.4039 0.9630; 0.6481 0.4869 0.2464; 0.8496 0.7726 0.2349; 0.6724 0.6645 0.4763; 0.8387 0.9174 0.4843; 0.6972 0.5108 0.7033; 0.8284 0.7616 0.7140; 0.6561 0.6479 0.9677; 0.8658 0.9404 0.9651"}}, "run_times": ["one route's r²SCAN+rVV10 relaxations and elastic bands in our DFT code, with starts and steps from PET-MAD (96 atoms): 1,038 s on 8 vCPUs (AMD EPYC 9755).", "a search for paths with PET-MAD, and its r²SCAN+rVV10 saddles in our DFT code, 2 runs (96 atoms): 2,501 to 5,295 s each on 16 vCPUs (AMD EPYC 9755, Intel Xeon 6975P-C).", "r²SCAN+rVV10 single points in our DFT code, with a search for lower electronic states and Bader charges (96 atoms): 677 s on 8 vCPUs (AMD EPYC 9755).", "the phases, bands and saddle relaxed again in r²SCAN, in our DFT code, with steps from PET-MAD (96 atoms): 474 s on 8 vCPUs (AMD EPYC 9755).", "r²SCAN single points in our DFT code, with a search for lower electronic states (96 atoms): 268 s on 8 vCPUs (AMD EPYC 9755).", "the phases, bands and saddle relaxed again in PBEsol, in our DFT code, with steps from PET-MAD (96 atoms): 446 s on 8 vCPUs (AMD EPYC 9755).", "PBEsol single points in our DFT code, with a search for lower electronic states (96 atoms): 50 s on 8 vCPUs (AMD EPYC 9755).", "the phases, bands and saddle relaxed again in LDA, in our DFT code, with steps from PET-MAD (96 atoms): 467 s on 8 vCPUs (AMD EPYC 9755).", "LDA single points in our DFT code, with a search for lower electronic states (96 atoms): 60 s on 8 vCPUs (AMD EPYC 9755).", "HSE06 single points in our DFT code, with a search for lower electronic states (96 atoms): 25 s on one H100.", "r²SCAN+rVV10 single points in our DFT code, with a search for lower electronic states and Berry phases (96 atoms): 475 s on 8 vCPUs (AMD EPYC 9755).", "r²SCAN single points in our DFT code, with a search for lower electronic states and Berry phases (96 atoms): 465 s on 8 vCPUs (AMD EPYC 9755).", "PBEsol single points in our DFT code, with a search for lower electronic states and Berry phases (96 atoms): 108 s on 8 vCPUs (AMD EPYC 9755).", "LDA single points in our DFT code, with a search for lower electronic states and Berry phases (96 atoms): 119 s on 8 vCPUs (AMD EPYC 9755)."]}